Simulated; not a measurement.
{"formula": "LaAuZn", "space_group": "P-6m2", "property": "electric field gradients and quadrupole couplings", "method": {"name": "r²SCAN", "program": "dft", "known_error": "These runs use's own PAW data, which differ from the ground state's."}, "notes": ["The gradients are for atoms at rest. Vzz is the tensor's principal value of largest size. A coupling is the size of eQVzz/h, for the isotope's tabulated quadrupole moment Q (Stone, IAEA, INDC(NDS)-0833, 2021).", "Spin–orbit coupling is left out, which can move the gradients at and beside Au. In our tests it moved some heavy elements' by next to nothing, and Bi's in Bi₂Se₃ by over half."], "caution": "Some of these results are doubtful; see the notes after them.", "structure": {"cell": {"a": 4.613, "c": 3.803}, "sites": [["La", "1a", 0, 0, 0], ["Au", "1d", "1/3", "2/3", 0.5], ["Zn", "1f", "2/3", "1/3", 0.5]], "relaxed_in": "r²SCAN", "starting_structure": "a calculated one from the Alexandria database"}, "values": {"sites": {"La": {"Vzz_1e21_V_per_m2": 1.41, "asymmetry": 0.0, "isotope": "139La", "quadrupole_coupling_size_MHz": 7.04, "highest_NQR_line_MHz": 1.51}, "Au": {"Vzz_1e21_V_per_m2": 44.1, "asymmetry": 0.0, "Vzz_axis": "along c", "isotope": "197Au", "quadrupole_coupling_size_MHz": 583, "highest_NQR_line_MHz": 291}, "Zn": {"Vzz_1e21_V_per_m2": 9.32, "asymmetry": 0.0, "isotope": "67Zn", "quadrupole_coupling_size_MHz": 27.5, "highest_NQR_line_MHz": 8.24}}}, "ground_state": {"method": "r²SCAN", "program": "dft", "energy_above_hull_meV_per_atom": 9, "magnetic_order": "none"}, "notes_on_the_results": {"notes": ["By Löwdin's projections in the DFT code, Au's d orbitals hold 9.64 electrons, and dxy + dx²−y² − (dxz + dyz)/2 − dz² is −0.02, with z along the axis of Vzz. These counts move charge from anions to cations, so they compare only between sites with like neighbours, and to about 0.03 electron. A positive imbalance makes Vzz more positive, but uneven p orbitals, which aren't counted, often outweigh it.", "The gradient at Au is less sure than the known error says. Those of linear gold(I) were 11 to 38% too small, and those of square-planar gold(III) up to 1.9 mm/s off, most of all where the measured one is near zero.", "At La and Zn, a coarser mesh of k-points may change the gradient by up to a quarter, or by 0.04 × 10²¹ V/m² where it is small.", "The remaining notes are on the crystal's structure and ground state.", "The crystal lies 9 meV per atom above another structure of this formula, one built by analogy with a form of CeAuZn, in space group Pnma."]}, "run_times": {"this_property": ["r²SCAN single point with electric field gradients (3 atoms, 16,704 k-points): 2.9 min on 4 vCPUs (Intel Xeon).", "r²SCAN single point with electric field gradients on a coarser k-mesh as a check (3 atoms, 7,128 k-points): 21 s on 4 vCPUs (Intel Xeon).", "r²SCAN single point (3 atoms, 4,050 k-points): 23 s on 4 vCPUs (AMD EPYC).", "Together these used 15 vCPU-minutes."]}}